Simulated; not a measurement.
{"formula": "NaUO2(BO3)", "space_group": "Pbcm", "property": "phonon spectrum", "method": {"name": "harmonic phonons by finite displacements in r²SCAN", "program": "Our DFT code for the forces and phonopy 4.13 for the interpolation, with our own scripts for the force constants and sums", "known_error": "In our tests of r²SCAN, 11 of 136 crystals with a measured structure had an imaginary mode, and in 7 crystals whose lowest mode was at 20i to 73i cm⁻¹, VASP's lay within 9 cm⁻¹ of it."}, "notes": ["The force constants are from frozen waves at 8 distinct wavevectors, on a superlattice that is at least 11 Å across.", "The LO–TO splitting is from Born charges and ε∞ found by perturbation theory in our DFT code with r²SCAN.", "The optical frequencies at Γ are without the shift of the longitudinal modes.", "The zone's boundary is listed only where a wave doubles the cell.", "The dispersion's lines are in the reciprocal axes of the conventional cell, and run from Γ up to the wave that doubles the primitive cell. A point with * is interpolated, which is least sure for the lowest branches, and can make a real mode imaginary. At ζ = 0 the longitudinal modes have their shift for that direction. Only the lowest and the highest modes are listed, and … stands for the rest.", "A negative frequency is an imaginary one.", "Wavevectors q are in the reciprocal axes of the conventional cell.", "The vibrations are calculated without spin–orbit coupling, which can shift them with such heavy atoms.", "The remaining notes are on the crystal's structure and ground state.", "Where empty 5f levels set the gap, that in r²SCAN can be far narrower than a hybrid functional's, and we haven't tested it against measurement.", "With spin–orbit coupling a gap in r²SCAN is usually too narrow, so it needn't be nearer the real one than the gap without."], "caution": "Some of these results are doubtful; see the notes after them.", "values": {"has_imaginary_modes": true, "most_imaginary_frequency_cm-1": -42, "most_imaginary_at": "q = (1/2, 0, 0)", "highest_frequency_cm-1": 1408, "optical_frequencies_at_gamma_cm-1": [18, 21, 57, 59, 67, 86, 88, 91, 92, 93, 100, 104, 106, 109, 116, 126, 129, 136, 144, 162, 162, 169, 169, 177, 181, 183, 195, 205, 208, 221, 229, 239, 239, 239, 240, 241, 242, 242, 246, 250, 253, 254, 260, 262, 271, 273, 274, 287, 289, 296, 300, 301, 303, 309, 311, 312, 312, 354, 370, 387, 400, 555, 573, 583, 599, 603, 609, 621, 625, 672, 673, 680, 690, 767, 769, 776, 786, 831, 831, 847, 873, 968, 971, 974, 976, 1158, 1166, 1186, 1194, 1296, 1298, 1313, 1406], "highest_longitudinal_frequency_at_gamma_cm-1": 1408, "frequencies_at_zone_boundary_cm-1": {"q = (1/2, 0, 0)": [-42, 20, 36, 40, 53, 56, 59, 65, 80, 90, 90, 91, 92, 96, 97, 106, 113, 120, 138, 138, 144, 144, 148, 161, 173, 173, 175, 175, 183, 204, 216, 216, 219, 223, 226, 227, 228, 232, 233, 234, 243, 255, 255, 259, 262, 267, 272, 274, 280, 284, 286, 289, 298, 299, 302, 302, 303, 308, 314, 320, 361, 384, 389, 395, 555, 572, 583, 600, 602, 609, 614, 630, 667, 670, 697, 700, 757, 768, 770, 807, 842, 844, 854, 900, 968, 969, 974, 975, 1159, 1166, 1185, 1192, 1297, 1305, 1310, 1381], "q = (1/2, 1/2, 0)": [-27, -27, 49, 49, 56, 56, 57, 57, 79, 79, 84, 84, 97, 97, 102, 102, 117, 117, 140, 140, 142, 142, 155, 155, 174, 174, 177, 177, 188, 188, 218, 218, 221, 221, 227, 227, 227, 227, 233, 233, 244, 244, 262, 262, 264, 264, 271, 271, 289, 289, 292, 292, 300, 300, 302, 302, 309, 309, 309, 309, 376, 376, 393, 393, 561, 561, 595, 595, 604, 604, 622, 622, 679, 679, 686, 686, 762, 762, 786, 786, 845, 845, 877, 877, 968, 968, 975, 975, 1162, 1162, 1189, 1189, 1295, 1295, 1359, 1359], "q = (0, 1/2, 0)": [18, 18, 32, 32, 37, 37, 60, 60, 91, 91, 95, 95, 99, 99, 105, 105, 110, 110, 135, 135, 136, 136, 167, 167, 167, 167, 172, 172, 193, 193, 213, 213, 217, 217, 232, 232, 239, 239, 244, 244, 247, 247, 252, 252, 257, 257, 265, 265, 277, 277, 295, 295, 300, 300, 303, 303, 308, 308, 323, 323, 379, 379, 402, 402, 561, 561, 596, 596, 604, 604, 626, 626, 677, 677, 688, 688, 772, 772, 777, 777, 839, 839, 866, 866, 970, 970, 975, 975, 1161, 1161, 1190, 1190, 1297, 1297, 1407, 1407], "q = (0, 0, 1/2)": [33, 33, 40, 40, 56, 56, 69, 69, 76, 76, 91, 91, 116, 116, 120, 120, 128, 128, 130, 130, 158, 158, 164, 164, 176, 176, 178, 178, 191, 191, 192, 192, 215, 215, 224, 224, 242, 242, 244, 244, 254, 254, 255, 255, 264, 264, 276, 276, 286, 286, 291, 291, 297, 297, 301, 301, 332, 332, 354, 354, 373, 373, 402, 402, 578, 578, 578, 578, 608, 608, 621, 621, 672, 672, 682, 682, 767, 767, 781, 781, 831, 831, 856, 856, 964, 964, 967, 967, 1194, 1194, 1232, 1232, 1311, 1311, 1341, 1341], "q = (0, 1/2, 1/2)": [40, 40, 40, 40, 69, 69, 69, 69, 77, 77, 77, 77, 117, 117, 117, 117, 131, 131, 131, 131, 162, 162, 162, 162, 176, 176, 176, 176, 192, 192, 192, 192, 218, 218, 218, 218, 247, 247, 247, 247, 253, 253, 253, 253, 266, 266, 266, 266, 291, 291, 291, 291, 296, 296, 296, 296, 337, 337, 337, 337, 396, 396, 396, 396, 578, 578, 578, 578, 613, 613, 613, 613, 678, 678, 678, 678, 774, 774, 774, 774, 845, 845, 845, 845, 966, 966, 966, 966, 1207, 1207, 1207, 1207, 1331, 1331, 1331, 1331], "q = (1/2, 0, 1/2)": [40, 40, 44, 44, 59, 59, 65, 65, 80, 80, 94, 94, 110, 110, 116, 116, 125, 125, 130, 130, 154, 154, 170, 170, 176, 176, 177, 177, 197, 197, 200, 200, 209, 209, 222, 222, 241, 241, 250, 250, 253, 253, 254, 254, 271, 271, 281, 281, 287, 287, 294, 294, 295, 295, 303, 303, 320, 320, 325, 325, 381, 381, 402, 402, 577, 577, 579, 579, 610, 610, 614, 614, 668, 668, 695, 695, 759, 759, 783, 783, 836, 836, 875, 875, 964, 964, 964, 964, 1193, 1193, 1218, 1218, 1301, 1301, 1334, 1334], "q = (1/2, 1/2, 1/2)": [41, 41, 41, 41, 65, 65, 65, 65, 81, 81, 81, 81, 112, 112, 112, 112, 133, 133, 133, 133, 162, 162, 162, 162, 177, 177, 177, 177, 198, 198, 198, 198, 215, 215, 215, 215, 244, 244, 244, 244, 255, 255, 255, 255, 278, 278, 278, 278, 289, 289, 289, 289, 297, 297, 297, 297, 323, 323, 323, 323, 393, 393, 393, 393, 578, 578, 578, 578, 612, 612, 612, 612, 680, 680, 680, 680, 769, 769, 769, 769, 858, 858, 858, 858, 964, 964, 964, 964, 1203, 1203, 1203, 1203, 1320, 1320, 1320, 1320]}, "dispersion_cm-1": {"(ζ, 0, 0)": {"ζ = 0": [0, 0, 0, 18, 21, 57, 59, 67, 86, 88, 91, 92, 93, 100, 105, 106, 109, "…", 1194, 1296, 1309, 1313, 1406], "ζ = 1/4*": [-35, 21, 26, 44, 48, 48, 58, 60, 84, 89, 90, 91, 93, 97, 102, "…", 1193, 1297, 1307, 1311, 1393], "ζ = 1/2": [-42, 20, 36, 40, 53, 56, 59, 65, 80, 90, 90, 91, 93, 96, 97, "…", 1192, 1297, 1305, 1310, 1381]}, "(0, ζ, 0)": {"ζ = 0": [0, 0, 0, 18, 21, 57, 59, 86, 88, 91, 92, 92, 93, 100, 104, 106, 109, "…", 1194, 1296, 1298, 1406, 1408], "ζ = 1/4*": [16, 18, 18, 21, 29, 51, 52, 81, 90, 91, 92, 93, 97, 97, 104, "…", 1193, 1296, 1298, 1406, 1408], "ζ = 1/2": [18, 18, 32, 32, 37, 37, 60, 60, 91, 91, 95, 95, 99, 99, 105, 105, 110, 110, 135, 135, 136, 136, 167, 167, 167, 167, 172, 172, 193, 193, "…", 975, 975, 1161, 1161, 1190, 1190, 1297, 1297, 1407, 1407]}, "(0, 0, ζ)": {"ζ = 0": [0, 0, 0, 18, 24, 57, 59, 67, 86, 88, 91, 92, 93, 100, 104, 106, 110, "…", 1274, 1296, 1298, 1313, 1406], "ζ = 1/6*": [-21, 20, 27, 39, 50, 59, 65, 68, 73, 80, 91, 91, 93, 105, 107, "…", 1266, 1301, 1302, 1313, 1396], "ζ = 1/4*": [-18, 28, 31, 48, 58, 61, 65, 67, 78, 79, 89, 89, 91, 109, 111, "…", 1259, 1304, 1308, 1313, 1384], "ζ = 1/2": [33, 33, 40, 40, 56, 56, 69, 69, 76, 76, 91, 91, 116, 116, 120, 120, 128, 128, 130, 130, 158, 158, 164, 164, 176, 176, 178, 178, 191, 191, "…", 967, 967, 1194, 1194, 1232, 1232, 1311, 1311, 1341, 1341]}}, "density_of_states": {"bin_width_cm-1": 100, "percent_of_modes": [13, 18, 24, 10, 1, 4, 8, 4, 4, 4, 0, 3, 2, 3, 0], "percent_imaginary": 0.5}, "mean_frequency_cm-1": null, "zero_point_energy_meV_per_atom": null, "vibrational_entropy_J_per_K_mol_atoms": null, "isochoric_heat_capacity_J_per_K_mol_atoms": null}, "structure": {"cell": {"a": 5.819, "b": 10.651, "c": 6.869}, "sites": [["Na", "4c", 0.1064, 0.25, 0], ["U", "4d", 0.4, 0.5662, 0.25], ["B", "4d", 0.2964, 0.8513, 0.25], ["O", "4d", 0.16, 0.4576, 0.25], ["O", "4d", 0.1773, 0.741, 0.25], ["O", "4d", 0.3525, 0.1724, 0.25], ["O", "8e", 0.3666, 0.5887, 0.5826]], "relaxed_in": "r²SCAN", "starting_structure": "a measured one from the Crystallography Open Database"}, "ground_state": {"method": "r²SCAN", "program": "our DFT code", "energy_above_hull_meV_per_atom": 0, "magnetic_order": "none"}, "notes_on_the_results": {"notes": ["There are imaginary modes at 2 of the 8 wavevectors that were calculated. The lowest calculated mode is 42i cm⁻¹ at q = (1/2, 0, 0). It has 54% of its kinetic energy on Na, 27% on U and 17% on O. Na moves furthest. So the crystal would distort at 0 K, unless zero-point motion prevents it. Heat can make such a structure stable, which harmonic phonons can't show.", "The sums over the modes don't count as values, since they need every mode to be real. With every imaginary mode, which is 0.5% of all, taken as a real one of the same size, the sums over the zone give a mean frequency of 426 cm⁻¹, a zero-point energy of 79.2 meV per atom, and at 298 K an entropy of 21.8 and a heat capacity of 17.7 J/(K·mol of atoms). The lowest gap in the spectrum runs from 409 to 555 cm⁻¹."]}, "run_times": {"this_property": ["Our DFT code, r²SCAN single point (32 atoms, 64 k-points): 46 s on 4 vCPUs (AMD EPYC).", "Our DFT code, r²SCAN single point, 125 runs: from 20 s (32 atoms, 64 k-points) to 86 s (64 atoms, 32 k-points) on 16 vCPUs, summing to 88 min.", "Our DFT code, r²SCAN DFPT permittivity and Born charges with their ground state (32 atoms, 36 k-points, 144-point k-mesh for the field's response in a reduced basis): 5.1 min on 16 vCPUs (AMD EPYC).", "phonopy, phonon spectrum and thermal properties from given force constants (32 atoms): 6 s on 4 vCPUs (AMD EPYC).", "phonopy, phonon density of states from given force constants (32 atoms): 4 s on 4 vCPUs (AMD EPYC).", "phonopy, phonon dispersion from given force constants (32 atoms): 2 s on 4 vCPUs (AMD EPYC).", "Together these used 25 vCPU-hours."]}}